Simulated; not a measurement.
{"formula": "CuAu3Zn4", "space_group": "R-3m", "property": "electric field gradients and quadrupole couplings", "method": {"name": "r²SCAN", "program": "dft", "known_error": "These runs use's own PAW data, which differ from the ground state's."}, "notes": ["The gradients are for atoms at rest. Vzz is the tensor's principal value of largest size. A coupling is the size of eQVzz/h, for the isotope's tabulated quadrupole moment Q (Stone, IAEA, INDC(NDS)-0833, 2021). A site's number counts its element's sites in the structure's order.", "Spin–orbit coupling is left out, which can move the gradients at and beside Au. In our tests it moved some heavy elements' by next to nothing, and Bi's in Bi₂Se₃ by over half."], "caution": "Some of these results are doubtful; see the notes after them.", "structure": {"cell": {"a": 4.373, "c": 21.603}, "sites": [["Cu", "3a", 0, 0, 0], ["Au", "3b", 0, 0, 0.5], ["Au", "6c", 0, 0, 0.2539], ["Zn", "6c", 0, 0, 0.1227], ["Zn", "6c", 0, 0, 0.374]], "relaxed_in": "r²SCAN", "starting_structure": "a calculated one from the Alexandria database"}, "values": {"sites": {"Cu": {"Vzz_1e21_V_per_m2": null}, "Au1": {"Vzz_1e21_V_per_m2": 0.53, "asymmetry": 0.0, "Vzz_axis": "along c (towards a neighbouring Zn)", "isotope": "197Au", "quadrupole_coupling_size_MHz": 6.98, "highest_NQR_line_MHz": 3.49}, "Au2": {"Vzz_1e21_V_per_m2": 0.97, "asymmetry": 0.0, "Vzz_axis": "along c (towards a neighbouring Zn)", "isotope": "197Au", "quadrupole_coupling_size_MHz": 12.8, "highest_NQR_line_MHz": 6.4}, "Zn1": {"Vzz_1e21_V_per_m2": 1.27, "asymmetry": 0.0, "isotope": "67Zn", "quadrupole_coupling_size_MHz": 3.76, "highest_NQR_line_MHz": 1.13}, "Zn2": {"Vzz_1e21_V_per_m2": -0.82, "asymmetry": 0.0, "isotope": "67Zn", "quadrupole_coupling_size_MHz": 2.41, "highest_NQR_line_MHz": 0.724}}}, "ground_state": {"method": "r²SCAN", "program": "dft", "energy_above_hull_meV_per_atom": 20, "magnetic_order": "none"}, "notes_on_the_results": {"notes": ["In 10²¹ V/m², Vzz comes out as +0.05 (asymmetry 0.00) at Cu. That isn't given as a value, since it changes much with the k-points.", "At Au1, a coarser mesh of k-points changes the gradient by 15%.", "At Au2, a coarser mesh of k-points changes the gradient by 18%.", "By Löwdin's projections in the DFT code, Au1's d orbitals hold 9.79 electrons, and dxy + dx²−y² − (dxz + dyz)/2 − dz² is 0.00, with z along the axis of Vzz; Au2's d orbitals hold 9.78 electrons, and dxy + dx²−y² − (dxz + dyz)/2 − dz² is 0.00, with z along the axis of Vzz. These counts move charge from anions to cations, so they compare only between sites with like neighbours, and to about 0.03 electron. A positive imbalance makes Vzz more positive, but uneven p orbitals, which aren't counted, often outweigh it.", "The gradient at Au1 and Au2 is less sure than the known error says. Those of linear gold(I) were 11 to 38% too small, and those of square-planar gold(III) up to 1.9 mm/s off, most of all where the measured one is near zero.", "At Zn1 and Zn2, a coarser mesh of k-points may change the gradient by up to a quarter, or by 0.04 × 10²¹ V/m² where it is small."]}, "run_times": {"this_property": ["r²SCAN single point with electric field gradients (8 atoms, 4,000 k-points): 95 s on 4 vCPUs (Intel Xeon).", "r²SCAN single point with electric field gradients on a coarser k-mesh as a check (8 atoms, 1,728 k-points): 34 s on 4 vCPUs (Intel Xeon).", "r²SCAN single point (8 atoms, 864 k-points): 30 s on 4 vCPUs (AMD EPYC).", "Together these used 11 vCPU-minutes."]}}